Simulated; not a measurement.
{"formula": "UMoO5", "space_group": "Pcca", "property": "electric field gradients and quadrupole couplings", "method": {"name": "r²SCAN+U (U = 1 eV on uranium and 2.7 eV on Mo)", "program": "dft", "known_error": "In our tests on 74 crystals, none a known magnet or with a U, 83 quadrupole couplings lay typically 10% from the measured ones, but small ones can be far off, and in four salts with nearly degenerate d orbitals Fe's Mössbauer splittings were mostly 1.6 to 3 times too large."}, "notes": ["The gradients are for atoms at rest. Vzz is the tensor's principal value of largest size. A coupling is the size of eQVzz/h, for the isotope's tabulated quadrupole moment Q (Stone, IAEA, INDC(NDS)-0833, 2021). A site's number counts its element's sites in the structure's order.", "Spin–orbit coupling is left out, which can move the gradients at and beside U. In our tests it moved some heavy elements' by next to nothing, and Bi's in Bi₂Se₃ by over half.", "The gradients are those of the magnetic state, whose order, uneven filling of the orbitals or slight distortion can give a site a gradient or an asymmetry that the structure's symmetry forbids. Where it makes a site's atoms differ, the largest is given. An NQR line leaves out the hyperfine field of that order, which would split it.", "The remaining notes are on the crystal's structure and ground state.", "The ground state's moments on uranium are the spins alone, without the orbital moments that spin–orbit coupling brings. The real moments on uranium, and their order, may be quite different, or they may vanish.", "The gap in r²SCAN+U may be too narrow, but a U on Mo or W can also open a gap in a crystal that is really a metal.", "r²SCAN+U can choose the wrong magnetic order, or give one to a crystal that really has none."], "caution": "The crystal's structure or ground state is in some doubt; see the notes after the results.", "values": {"sites": {"U": {"Vzz_1e21_V_per_m2": null}, "Mo": {"Vzz_1e21_V_per_m2": 19.9, "asymmetry": 0.29, "isotope": "95Mo", "quadrupole_coupling_size_MHz": 10.6, "highest_NQR_line_MHz": 3.12}, "O1": {"Vzz_1e21_V_per_m2": -0.54, "asymmetry": 0.48, "Vzz_axis": "at 90° to its shortest bond (to Mo)", "isotope": "17O", "quadrupole_coupling_size_MHz": 0.337, "highest_NQR_line_MHz": 0.097}, "O2": {"Vzz_1e21_V_per_m2": 5.41, "asymmetry": 0.35, "Vzz_axis": "at 17° to its shortest bond (to Mo)", "isotope": "17O", "quadrupole_coupling_size_MHz": 3.35, "highest_NQR_line_MHz": 0.983}, "O3": {"Vzz_1e21_V_per_m2": 3.25, "asymmetry": 0.03, "Vzz_axis": "along b (towards a neighbouring U)", "isotope": "17O", "quadrupole_coupling_size_MHz": 2.01, "highest_NQR_line_MHz": 0.604}, "O4": {"Vzz_1e21_V_per_m2": 3.48, "asymmetry": 0.64, "Vzz_axis": "towards a neighbouring Mo", "isotope": "17O", "quadrupole_coupling_size_MHz": 2.15, "highest_NQR_line_MHz": 0.605}}}, "structure": {"cell": {"a": 7.376, "b": 4.138, "c": 12.831}, "sites": [["U", "4d", 0.25, 0, 0.0216], ["Mo", "4c", 0, 0.1086, 0.25], ["O", "4c", 0, 0.518, 0.25], ["O", "4d", 0.25, 0, 0.2089], ["O", "4e", 0.25, 0.5, 0.0246], ["O", "8f", 0.0418, 0.011, 0.4005]], "relaxed_in": "r²SCAN+U (U = 1 eV on uranium and 2.7 eV on Mo)", "starting_structure": "a measured one from the Crystallography Open Database"}, "ground_state": {"method": "r²SCAN+U", "program": "dft", "energy_above_hull_meV_per_atom": 0, "magnetic_order": "antiferromagnetic"}, "notes_on_the_results": {"notes": ["In 10²¹ V/m², Vzz comes out as +7.31 (asymmetry 0.56) at U. That isn't given as a value, since the f shell may be partly filled, and this calculation can't be relied on for which of its orbitals are filled.", "By Löwdin's projections, O2's p orbital along the axis of Vzz holds 1.55 electrons, and the two across it 1.69 each on average; O3's p orbital along the axis of Vzz holds 1.47 electrons, and the two across it 1.62 each on average; O4's p orbital along the axis of Vzz holds 1.56 electrons, and the two across it 1.65 each on average. These counts move charge from anions to cations, so they compare only between sites with like neighbours, and to about 0.03 electron. In our tests an imbalance of under 0.2 electron followed the gradient poorly.", "The remaining notes are on the crystal's structure and ground state.", "In rougher runs, whose k-points may differ, another magnetic order has nearly the lowest one's energy, and a gap in r²SCAN+U that is about 0.5 eV narrower.", "The electrons with a U may settle in several states, and this is the lowest that a search found in this cell.", "The ground state's band edges weren't searched for again with spin–orbit coupling, so its gap with that may be too wide."]}, "run_times": {"this_property": ["r²SCAN+U single point with electric field gradients (56 atoms, 75 k-points, spin-polarised): 4.2 min on 16 vCPUs (AMD EPYC).", "r²SCAN+U single point (56 atoms, 75 k-points, spin-polarised): 5.3 min on 16 vCPUs (AMD EPYC).", "Together these used 2.5 vCPU-hours."]}}